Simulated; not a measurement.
{"formula": "Ba2Mn(BO3)2", "space_group": "C2/m", "property": "electronic permittivity and Born charges", "method": {"name": "HSE06 perturbation theory, with the ions held, on the structure from r²SCAN+U (U = 1.7 eV on Mn), in its magnetic order and averaged over that order's domains", "program": "dft", "known_error": "In our tests of HSE06 on 15 magnetic insulators, beside four in which it gave no value or didn't finish, the electronic permittivity was typically 6% from the measured one, and no crystal's mean error was much over 10%, except in two compounds of Eu, whose values were 20 and 51% too high."}, "notes": ["The indices and the reflectance, at normal incidence, hold well below the gap and above the vibrations, and the polarisability is by Clausius and Mossotti's relation. A single permittivity is a mean over directions, and the single index and the reflectance follow from the mean electronic permittivity. The principal indices are listed lowest first, and the birefringence is their spread.", "Tensors have x along a and y in the plane of a and b, and a Born tensor is that of the atom at its site's listed position, with a row for each direction of the field. An element's sites are numbered in the structure's order.", "The structure's stability wasn't tested in HSE06.", "The remaining notes are on the crystal's structure and ground state.", "In our tests on oxides of divalent Mn or Ni, the gap in r²SCAN with a U was mostly too narrow, by up to 1.8 eV.", "r²SCAN+U can choose the wrong magnetic order, or give one to a crystal that really has none."], "structure": {"cell": {"a": 9.514, "b": 5.352, "c": 6.391, "beta": 118.4}, "sites": [["Ba", "4i", 0.215, 0, 0.6805], ["Mn", "2a", 0, 0, 0], ["B", "4i", 0.4284, 0, 0.2355], ["O", "4i", 0.271, 0, 0.1888], ["O", "8j", 0.0078, 0.2764, 0.2555]], "relaxed_in": "r²SCAN+U (U = 1.7 eV on Mn)", "starting_structure": "a calculated one from the Open Quantum Materials Database"}, "values": {"electronic_permittivity": 3.3, "refractive_index": 1.82, "principal_refractive_indices": [1.745, 1.851, 1.852], "birefringence": 0.108, "reflectance_below_the_gap": 0.084, "electronic_polarisability_Å3_per_formula_unit": 14.8, "electronic_permittivity_tensor": [[3.42, 0, 0.05], [0, 3.43, 0], [0.05, 0, 3.05]], "born_charges_e": [{"site": "Ba", "mean": 2.76, "tensor": [[2.93, 0, 0.04], [0, 2.89, 0], [0.02, 0, 2.46]]}, {"site": "Mn", "mean": 2.48, "tensor": [[2.59, 0, -0.08], [0, 2.49, 0], [-0.02, 0, 2.37]]}, {"site": "B", "mean": 2.05, "tensor": [[2.72, 0, 0.42], [0, 2.83, 0], [0.39, 0, 0.61]]}, {"site": "O1", "mean": -1.99, "tensor": [[-2.72, 0, -0.36], [0, -1.86, 0], [-0.32, 0, -1.41]]}, {"site": "O2", "mean": -2.03, "tensor": [[-2.11, 0.33, -0.03], [0.33, -2.55, 0], [-0.04, 0.01, -1.42]]}]}, "ground_state": {"method": "r²SCAN+U", "program": "dft", "energy_above_hull_meV_per_atom": 0, "magnetic_order": "antiferromagnetic"}, "run_times": {"this_property": ["HSE06 single point (22 atoms, 12 k-points, spin-polarised): 22 s on 16 vCPUs (AMD EPYC).", "HSE06 DFPT permittivity and Born charges with their ground state (22 atoms, 12 k-points, further k-points of its own for the field's response, spin-polarised): 3.9 min on 16 vCPUs (AMD EPYC).", "Together these used 68 vCPU-minutes."]}}